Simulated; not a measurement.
{"formula": "BaRh3Cu2", "space_group": "P6/mmm", "property": "optical response and colour of a metal", "method": {"name": "r²SCAN", "program": "dft", "known_error": "In our tests on 21 metals, its reflectance near 633 nm missed the measured one by 4 percentage points in the median, but by 19 to 28 in copper, TiN and AuAl₂, and in an earlier test by 38 in VN."}, "notes": ["The spectrum is that of independent particles, without local fields or spin–orbit coupling. The free electrons' damping isn't calculated, but taken as 0.1 eV. The transitions between bands are smeared by 0.1 eV, and their lifetimes, which would smooth peaks and dips, are left out.", "A reflectance is a flat surface's at normal incidence, and the colour is that of its mirror reflection in daylight. They and ε are means over polarisations. The film is free-standing and has that mean ε, and the sunlight is AM1.5G. The sphere is far smaller than the wavelength, and a value for a range is a mean over photon energy.", "r²SCAN puts the filled d bands of Cu too high, so any transitions from them begin too low, in a true metal by some tenths of an eV. These are the figures of the magnetic order that is given, and can change much with that order. The plasma energy and colour can be far off if the moments are false.", "The lowest plasmon is taken as the first energy at which ε₁ rises through zero with an ε₂ under 2, or under 5 if that zero is sharp. The strongest peak of energy loss can lie far higher. Over 8 eV ε₁ often grazes zero, so the plasmon can be many eV wide, and another zero could have counted. Its energy hasn't been tested against measurement.", "The remaining notes are on the crystal's structure and ground state.", "r²SCAN can give a metal moments that are too large, or that the real one lacks, and can choose the wrong order."], "caution": "The crystal's structure or ground state is in some doubt; see the notes after the results.", "values": {"unscreened_plasma_energy_of_free_electrons_eV": 3.52, "least_unscreened_plasma_energy_over_polarisations_eV": 2.97, "polarisation_of_plasmon_and_onset": "across c", "lowest_plasmon_eV": 10.28, "interband_onset_eV": null, "reflectance_percent": {"450 nm": 56, "550 nm": 62, "633 nm": 68, "650 nm": 68}, "permittivity_at_633_nm": {"ε1": -13, "ε2": 23}, "interband_ε2": {"0.5 eV": 83, "0.75 eV": 79, "1 eV": 35, "1.25 eV": 29, "1.5 eV": 37, "2 eV": 21, "3 eV": 9.9, "5 eV": 6.9}, "plasmonic_quality_−ε1/ε2_at_633_nm": 0.57, "colour_CIELAB": {"L*": 83, "a*": 2, "b*": 6, "C*": 6}, "sunlight_absorbed_by_an_opaque_piece_percent": 35, "daylight_through_a_10_nm_film_percent": 24, "width_of_hyperbolic_range_eV": 0.0, "absorption_of_a_small_sphere_in_water_um2_per_um3": {"400 to 700 nm": 18, "700 to 1350 nm": 4.0}, "mean_interband_ε2_from_800_to_2500_nm": 50}, "structure": {"cell": {"a": 5.422, "c": 4.088}, "sites": [["Ba", "1a", 0, 0, 0], ["Rh", "3g", 0.5, 0, 0.5], ["Cu", "2c", "1/3", "2/3", 0]], "relaxed_in": "r²SCAN", "starting_structure": "a calculated one from the Alexandria database"}, "ground_state": {"method": "r²SCAN", "program": "dft", "energy_above_hull_meV_per_atom": 46, "magnetic_order": "antiferromagnetic"}, "notes_on_the_results": {"notes": ["The free electrons' plasma energy is 3.52 eV (3.8 across c and 3.0 along c). The plasmon is given for light polarised across c, where the crystal conducts best. With the transitions between bands, the lowest plasmon lies at 10.28 eV, where that polarisation's ε₁ rises through zero and ε₂, with the free electrons' part, is 1.6.", "For light polarised across c, the ε₂ of the transitions between bands is already over 1 at 0.3 eV, the lowest energy that is looked at, so no onset is given. A clear window, in which it stays under 1 just above the plasmon, is looked for only where the plasmon lies under 5 eV.", "At 633 nm, depending on the polarisation, it reflects 67% across c and 71% along c, a contrast of 4 points.", "The absorption of a small sphere of it in water has no strong, clear peak between 0.5 and 5 eV, but rises to 71 μm² per μm³ by 5 eV. The sphere's plasmon needs ε₁ near −3.5 and a small ε₂.", "From 1.03 eV to 1.69 eV, ε₁ is negative for one polarisation and positive for another, and that is the widest of several such stretches. But to count as hyperbolic it has to be larger in size than ε₂ in both, and no such range is 0.05 eV wide. Within that stretch it comes nearest at 1.24 eV, where ε is −9.6 + 26i across c and 11 + 36i along c.", "The remaining notes are on the crystal's structure and ground state.", "The ground state leaves out spin–orbit coupling, which is strong on Rh, and can change or remove the moments, and with them the order and any gap."]}, "run_times": {"this_property": ["r²SCAN single point with independent-particle optics (12 atoms, 486 k-points, 203 bands, k·p interpolation between the k-points, spin-polarised): 1.9 min on 16 vCPUs (AMD EPYC)."]}}